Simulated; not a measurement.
{"material": "amorphous Ge₁₇As₁₀Te₇₃", "nominal_atomic_percent": {"As": 10.0, "Ge": 17.0, "Te": 73.0}, "how_its_cells_were_made": "A learned potential (a NEP) cooled 6 melts of about 100 atoms (starting temperature 1200 K) at 0.7 K/ps, under 0.3 GPa, and another, PET-MAD, annealed them. VASP, in r²SCAN+rVV10 without spin, then relaxed each glass's atoms and volume at 0 K. The melts were cooled under a load, which was chosen to bring six trial glasses near their measured densities. So fast a quench leaves more disorder than a real glass has, and the composition may really crystallise or unmix.", "cell": "Number 1 of 6. One cell's values scatter about the glass's.", "atoms_in_the_cell": {"As": 10, "Ge": 17, "Te": 73}, "structure": {"method": "A learned potential's quench, last relaxed in r²SCAN+rVV10 by our DFT code.", "cubic_cell_side_angstrom": 15.168, "positions_angstrom": {"As": [[1.5, 8.94, 3.54], [5.9, 8.83, 14.31], [10.79, 11.43, 10.28], [5.09, 12.49, 3.48], [6.18, 0.94, 5.6], [5.88, 11.67, 1.27], [1.95, 6.67, 1.49], [6.94, 13.52, 0.04], [11.6, 11.18, 12.67], [6.55, 4.54, 13.55]], "Ge": [[7.99, 14.21, 11.64], [10.93, 7.88, 11.05], [7.84, 13.3, 7.44], [11.48, 11.05, 2.39], [4.24, 5.65, 1.15], [6.71, 14.34, 3.94], [1.19, 0.76, 12.36], [8.43, 10.73, 10.4], [3.78, 1.39, 5.15], [6.49, 0.93, 12.21], [9.29, 12.83, 15.09], [3.54, 5.85, 11.69], [14.66, 5.56, 3.86], [0.89, 12.74, 8.95], [3.67, 9.31, 0.08], [0.19, 4.25, 13.06], [13.89, 9.2, 4.92]], "Te": [[4.02, 8.83, 2.65], [0.93, 0.9, 15.0], [4.28, 3.69, 14.57], [13.81, 0.2, 11.81], [2.4, 14.33, 5.38], [2.9, 6.68, 9.16], [9.55, 9.34, 2.07], [14.24, 12.3, 7.06], [13.02, 2.79, 12.73], [5.04, 6.9, 7.34], [14.45, 13.83, 14.88], [9.0, 13.71, 5.14], [8.36, 8.24, 11.18], [9.56, 10.4, 14.17], [4.56, 4.75, 3.62], [11.54, 6.2, 14.29], [1.71, 3.0, 11.24], [13.37, 14.92, 3.62], [8.12, 2.43, 13.57], [2.01, 10.71, 5.43], [12.22, 15.15, 7.84], [10.55, 4.17, 0.63], [6.55, 6.93, 0.8], [9.07, 2.4, 8.82], [5.96, 4.67, 10.95], [2.59, 14.39, 2.55], [10.87, 13.53, 1.88], [9.38, 14.35, 9.35], [2.88, 11.12, 9.54], [7.7, 10.71, 7.9], [6.66, 12.0, 11.81], [8.99, 5.28, 8.75], [3.08, 14.17, 11.81], [5.69, 2.02, 10.0], [5.68, 4.16, 7.19], [12.88, 8.89, 12.44], [11.89, 11.02, 4.95], [6.96, 3.5, 2.86], [0.19, 4.58, 7.75], [14.19, 3.45, 5.45], [11.87, 2.06, 3.46], [14.8, 6.19, 11.23], [11.45, 2.62, 7.32], [0.15, 12.21, 1.94], [6.52, 10.61, 4.68], [1.7, 15.14, 8.6], [5.07, 8.15, 11.91], [7.21, 0.36, 1.68], [14.6, 0.03, 6.27], [3.07, 2.07, 2.75], [10.08, 14.47, 13.21], [0.06, 4.83, 1.36], [13.95, 9.27, 7.72], [3.13, 3.09, 7.02], [14.29, 12.43, 10.89], [8.68, 4.55, 4.81], [12.58, 2.27, 0.5], [7.41, 7.02, 4.69], [4.5, 0.24, 13.79], [1.37, 9.36, 11.0], [12.52, 7.03, 4.11], [13.55, 10.25, 1.04], [1.61, 6.72, 4.97], [11.01, 5.96, 6.98], [0.56, 11.25, 12.93], [13.1, 4.97, 9.33], [5.5, 14.44, 7.56], [11.26, 9.08, 8.64], [4.48, 10.32, 6.61], [10.56, 5.34, 11.64], [3.7, 11.89, 14.92], [9.59, 8.76, 4.9], [1.66, 7.88, 14.34]]}}, "density": {"method": "The volume that VASP's r²SCAN+rVV10 gave after the learned potential's quench.", "known_error": "It was about 4% under the measured density in 32 chalcogenide glasses and films.", "g_per_cm3": 5.38}, "thermal_conductivity": {"method": "Calculated by the harmonic theory of Allen and Feldman, in r²SCAN+rVV10 without spin, by our plane-wave PAW DFT code. That relaxed the cell's atoms again at its volume, to 0.003 eV/Å, and found its force constants by perturbation theory, at 300 eV and Γ. They were interpolated to 4×4×4 wavevectors. The long-ranged forces of the Born charges are left out in this cell, where the filled and empty levels at that k-point, which may be a defect's, lie within 0.5 eV, and the levels there are smeared by 0.05 eV. A mode's diffusivity sums its couplings to the others by the heat flux, and we gave that sum's delta function a Gaussian's standard deviation of 0.27 meV, which is four spacings of the lower half of the modes. The modes have Bose–Einstein statistics, and the structure is frozen at every temperature. Anharmonicity, the long free paths of sound waves, any electrons' heat and a film's interfaces are left out.", "known_error": "It usually reads low, and it failed its check on changes. For about 35 chalcogenide glasses and films at room temperature, it gave a median of about 0.75 of the measured value, and 0.6 to 1.15 for eight in ten. Most bulk selenides read about 0.7, as did Ge₂Sb₂Te₅, the best-measured film, while one laboratory's films and two Te-rich glasses mostly read high. It followed the changes among bulk Ge–Ga–Se glasses, but among like tellurides it did worse than assuming none. Other temperatures are unchecked, and many such glasses soften or crystallise below 600 K.", "at_300_k_w_per_m_k": 0.12, "along_x_y_and_z_at_300_k_w_per_m_k": [0.105, 0.124, 0.133], "by_temperature_w_per_m_k": {"100 K": 0.115, "150 K": 0.118, "200 K": 0.119, "250 K": 0.12, "300 K": 0.12, "400 K": 0.121, "500 K": 0.121, "600 K": 0.121}}, "run_times": ["r²SCAN+rVV10 relaxation, perturbation theory and Allen–Feldman sums in our DFT code (100 atoms): 3,104 s on 16 vCPUs (AMD EPYC)."]}